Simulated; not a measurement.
{"formula": "La2Si2O7", "space_group": "P2_1/c", "property": "phonon spectrum", "method": {"name": "harmonic phonons by finite displacements in r²SCAN", "program": "The DFT code for the forces and phonopy 4.13 for the interpolation, with our own scripts for the force constants and sums", "known_error": "In our tests of r²SCAN on insulators without moments, the highest optical frequency at Γ, without any longitudinal shift, was typically 1.3% from the measured one (91 crystals) and the entropy at 298 K 1.2% (62), with nine in ten within about 6 and 4%, but one soft polar mode was 30% too low."}, "notes": ["The force constants are from frozen waves at 8 distinct wavevectors, on a superlattice that is at least 10 Å across.", "The LO–TO splitting is from Born charges and ε∞ found by perturbation theory with r²SCAN.", "The optical frequencies at Γ are without the shift of the longitudinal modes.", "The sums over the modes are given whether or not the crystal survives to each temperature, and leave out anharmonicity and thermal expansion.", "An instability between the calculated wavevectors could be missed, as could a weak one to a uniform strain.", "The Debye temperature is that of a Debye spectrum with the same mean frequency, and can lie far from the usual one, which rests on the sound waves.", "The dispersion's lines are in the reciprocal axes of the conventional cell, and run from Γ up to the wave that doubles the primitive cell. A point with * is interpolated, which is least sure for the lowest branches, and can make a real mode imaginary. At ζ = 0 the longitudinal modes have their shift for that direction. Only the lowest and the highest modes are listed, and … stands for the rest.", "Wavevectors q are in the reciprocal axes of the conventional cell.", "The remaining notes are on the crystal's structure and ground state.", "The gap in r²SCAN is typically 20 to 30% too narrow, by our tests."], "caution": "The crystal's structure or ground state is in some doubt; see the notes after the results.", "structure": {"cell": {"a": 5.444, "b": 8.794, "c": 14.23, "beta": 112.09}, "sites": [["La", "4e", 0.0201, 0.189, 0.2673], ["La", "4e", 0.346, 0.1097, 0.5891], ["Si", "4e", 0.2945, 0.7431, 0.028], ["Si", "4e", 0.4113, 0.5094, 0.6795], ["O", "4e", 0.0754, 0.6529, 0.0598], ["O", "4e", 0.2277, 0.7339, 0.9077], ["O", "4e", 0.2462, 0.5856, 0.7417], ["O", "4e", 0.2738, 0.035, 0.7538], ["O", "4e", 0.3345, 0.1683, 0.1734], ["O", "4e", 0.3315, 0.5821, 0.5668], ["O", "4e", 0.4294, 0.1445, 0.4208]], "relaxed_in": "r²SCAN", "starting_structure": "a calculated one from the Materials Project"}, "values": {"has_imaginary_modes": false, "highest_frequency_cm-1": 1123, "optical_frequencies_at_gamma_cm-1": [61, 72, 79, 83, 86, 87, 88, 90, 97, 102, 103, 108, 110, 111, 112, 116, 122, 123, 124, 125, 130, 132, 135, 143, 144, 147, 153, 154, 158, 161, 163, 165, 174, 175, 182, 183, 187, 192, 193, 196, 196, 202, 210, 211, 217, 226, 226, 229, 239, 242, 249, 250, 271, 275, 278, 281, 288, 294, 298, 309, 312, 312, 315, 323, 326, 330, 341, 358, 362, 376, 384, 394, 402, 436, 447, 455, 458, 459, 460, 460, 473, 474, 478, 482, 489, 489, 497, 503, 503, 518, 523, 534, 542, 551, 557, 567, 571, 724, 726, 731, 735, 844, 844, 845, 848, 859, 861, 864, 867, 892, 894, 898, 898, 918, 928, 932, 948, 960, 960, 969, 975, 985, 989, 993, 998, 1059, 1068, 1074, 1090], "highest_longitudinal_frequency_at_gamma_cm-1": 1123, "frequencies_at_zone_boundary_cm-1": {"q = (0, 0, 1/2)": [39, 39, 40, 40, 70, 70, 82, 82, 89, 89, 93, 93, 103, 103, 107, 107, 113, 113, 121, 121, 124, 124, 127, 127, 139, 139, 142, 142, 149, 149, 150, 150, 159, 159, 170, 170, 178, 178, 191, 191, 194, 194, 202, 202, 212, 212, 216, 216, 231, 231, 233, 233, 252, 252, 263, 263, 275, 275, 291, 291, 298, 298, 313, 313, 319, 319, 326, 326, 342, 342, 355, 355, 380, 380, 399, 399, 444, 444, 456, 456, 460, 460, 475, 475, 480, 480, 485, 485, 491, 491, 513, 513, 522, 522, 542, 542, 552, 552, 570, 570, 727, 727, 733, 733, 844, 844, 847, 847, 861, 861, 868, 868, 893, 893, 899, 899, 930, 930, 950, 950, 961, 961, 974, 974, 990, 990, 998, 998, 1065, 1065, 1099, 1099], "q = (0, 1/2, 0)": [41, 41, 58, 58, 65, 65, 71, 71, 87, 87, 98, 98, 101, 101, 110, 110, 112, 112, 122, 122, 125, 125, 131, 131, 142, 142, 146, 146, 149, 149, 154, 154, 162, 162, 171, 171, 180, 180, 185, 185, 188, 188, 190, 190, 216, 216, 219, 219, 222, 222, 231, 231, 249, 249, 258, 258, 278, 278, 292, 292, 303, 303, 313, 313, 320, 320, 332, 332, 339, 339, 358, 358, 386, 386, 399, 399, 444, 444, 456, 456, 463, 463, 470, 470, 475, 475, 485, 485, 501, 501, 506, 506, 522, 522, 536, 536, 558, 558, 564, 564, 728, 728, 737, 737, 845, 845, 847, 847, 860, 860, 865, 865, 896, 896, 897, 897, 925, 925, 944, 944, 962, 962, 972, 972, 990, 990, 1010, 1010, 1060, 1060, 1106, 1106], "q = (0, 1/2, 1/2)": [44, 44, 53, 53, 62, 62, 82, 82, 89, 89, 95, 95, 99, 99, 113, 113, 113, 113, 124, 124, 129, 129, 130, 130, 139, 139, 141, 141, 148, 148, 151, 151, 160, 160, 168, 168, 179, 179, 181, 181, 193, 193, 193, 193, 214, 214, 222, 222, 226, 226, 230, 230, 248, 248, 256, 256, 277, 277, 292, 292, 307, 307, 312, 312, 323, 323, 324, 324, 347, 347, 357, 357, 386, 386, 399, 399, 444, 444, 455, 455, 461, 461, 473, 473, 474, 474, 486, 486, 501, 501, 504, 504, 525, 525, 532, 532, 558, 558, 564, 564, 729, 729, 736, 736, 846, 846, 847, 847, 860, 860, 865, 865, 894, 894, 898, 898, 930, 930, 939, 939, 965, 965, 972, 972, 993, 993, 1000, 1000, 1061, 1061, 1108, 1108], "q = (1/2, 1/2, 0)": [51, 51, 74, 74, 78, 78, 84, 84, 93, 93, 96, 96, 99, 99, 100, 100, 111, 111, 120, 120, 131, 131, 136, 136, 142, 142, 150, 150, 159, 159, 163, 163, 173, 173, 182, 182, 193, 193, 201, 201, 210, 210, 212, 212, 227, 227, 242, 242, 253, 253, 255, 255, 256, 256, 264, 264, 267, 267, 278, 278, 304, 304, 306, 306, 315, 315, 319, 319, 336, 336, 342, 342, 400, 400, 404, 404, 433, 433, 442, 442, 467, 467, 469, 469, 484, 484, 489, 489, 506, 506, 508, 508, 525, 525, 529, 529, 542, 542, 544, 544, 727, 727, 730, 730, 843, 843, 846, 846, 879, 879, 889, 889, 907, 907, 919, 919, 925, 925, 944, 944, 958, 958, 976, 976, 986, 986, 994, 994, 1063, 1063, 1065, 1065], "q = (1/2, 0, 0)": [56, 68, 70, 70, 76, 78, 80, 81, 90, 90, 92, 92, 96, 103, 104, 106, 106, 114, 118, 118, 118, 128, 130, 133, 142, 146, 147, 152, 157, 167, 170, 171, 180, 183, 183, 187, 187, 193, 206, 207, 208, 211, 211, 215, 222, 235, 235, 239, 240, 243, 250, 256, 258, 261, 262, 267, 271, 278, 283, 285, 290, 301, 306, 308, 309, 320, 323, 325, 331, 339, 339, 339, 382, 393, 413, 417, 421, 422, 446, 453, 467, 468, 469, 470, 475, 481, 489, 490, 497, 503, 509, 514, 526, 532, 533, 539, 541, 543, 550, 551, 724, 725, 725, 731, 841, 842, 846, 847, 877, 881, 886, 888, 905, 914, 915, 915, 928, 929, 940, 948, 952, 959, 970, 979, 980, 985, 1002, 1005, 1059, 1061, 1062, 1065], "q = (1/2, 1/2, 1/2)": [57, 57, 68, 68, 82, 82, 83, 83, 89, 89, 96, 96, 102, 102, 103, 103, 113, 113, 117, 117, 128, 128, 136, 136, 142, 142, 149, 149, 162, 162, 166, 166, 171, 171, 181, 181, 195, 195, 203, 203, 207, 207, 211, 211, 229, 229, 238, 238, 254, 254, 254, 254, 257, 257, 264, 264, 270, 270, 276, 276, 304, 304, 312, 312, 315, 315, 316, 316, 338, 338, 339, 339, 400, 400, 404, 404, 432, 432, 441, 441, 468, 468, 468, 468, 484, 484, 492, 492, 505, 505, 506, 506, 525, 525, 530, 530, 541, 541, 544, 544, 728, 728, 729, 729, 843, 843, 846, 846, 879, 879, 888, 888, 908, 908, 917, 917, 932, 932, 934, 934, 962, 962, 979, 979, 986, 986, 992, 992, 1063, 1063, 1064, 1064], "q = (1/2, 0, 1/2)": [59, 59, 72, 72, 79, 79, 81, 81, 90, 90, 91, 91, 102, 102, 104, 104, 113, 113, 116, 116, 125, 125, 128, 128, 145, 145, 147, 147, 163, 163, 169, 169, 177, 177, 187, 187, 192, 192, 205, 205, 210, 210, 213, 213, 231, 231, 234, 234, 242, 242, 252, 252, 258, 258, 266, 266, 272, 272, 286, 286, 297, 297, 305, 305, 311, 311, 326, 326, 335, 335, 341, 341, 385, 385, 418, 418, 422, 422, 447, 447, 466, 466, 473, 473, 476, 476, 493, 493, 498, 498, 510, 510, 530, 530, 536, 536, 541, 541, 551, 551, 724, 724, 729, 729, 842, 842, 847, 847, 878, 878, 888, 888, 912, 912, 916, 916, 924, 924, 939, 939, 964, 964, 973, 973, 983, 983, 1003, 1003, 1061, 1061, 1062, 1062]}, "dispersion_cm-1": {"(ζ, 0, 0)": {"ζ = 0": [0, 0, 0, 61, 72, 79, 83, 86, 88, 90, 91, 97, 101, 107, 108, 109, 112, "…", 998, 1059, 1071, 1074, 1090], "ζ = 1/4*": [38, 42, 64, 67, 73, 79, 79, 88, 90, 94, 96, 101, 102, 103, 107, "…", 1002, 1059, 1065, 1066, 1080], "ζ = 1/2": [56, 68, 70, 70, 76, 78, 80, 81, 90, 91, 92, 92, 96, 103, 104, "…", 1005, 1059, 1061, 1062, 1065]}, "(0, ζ, 0)": {"ζ = 0": [0, 0, 0, 61, 72, 79, 83, 86, 87, 90, 91, 97, 102, 103, 108, 109, 111, "…", 1024, 1059, 1068, 1074, 1123], "ζ = 1/4*": [21, 31, 48, 64, 69, 69, 73, 79, 86, 87, 90, 99, 101, 105, 105, 109, "…", 1020, 1060, 1062, 1088, 1118], "ζ = 1/2": [41, 41, 58, 58, 65, 65, 71, 71, 87, 87, 98, 98, 101, 101, 110, 110, 112, 112, 122, 122, 125, 125, 131, 131, 141, 141, 146, 146, 149, 149, "…", 972, 972, 990, 990, 1010, 1010, 1060, 1060, 1106, 1106]}, "(0, 0, ζ)": {"ζ = 0": [0, 0, 0, 61, 72, 79, 83, 86, 87, 88, 90, 97, 101, 103, 108, 109, 112, "…", 998, 1059, 1074, 1090, 1104], "ζ = 1/4*": [20, 20, 37, 55, 59, 82, 83, 85, 86, 90, 93, 99, 100, 103, 105, "…", 998, 1061, 1071, 1093, 1102], "ζ = 1/2": [39, 39, 40, 40, 70, 70, 82, 82, 89, 89, 93, 93, 103, 103, 107, 107, 113, 113, 121, 121, 124, 124, 127, 127, 139, 139, 142, 142, 149, 149, "…", 974, 974, 990, 990, 997, 997, 1065, 1065, 1099, 1099]}}, "density_of_states": {"bin_width_cm-1": 100, "percent_of_modes": [9, 22, 15, 11, 11, 8, 0, 3, 7, 11, 4, 0]}, "mean_frequency_cm-1": 428, "mean_frequency_by_element_cm-1": {"La": 131, "Si": 596, "O": 464}, "debye_temperature_of_the_mean_frequency_K": 820, "widest_gap_cm-1": 152, "branch_groups": [{"branches": 72, "range_cm-1": [0, 362], "kinetic_energy_percent": {"O": 56, "La": 33, "Si": 11}}, {"branches": 28, "range_cm-1": [376, 572], "kinetic_energy_percent": {"O": 81, "Si": 19}}, {"branches": 4, "range_cm-1": [724, 737], "kinetic_energy_percent": {"O": 64, "Si": 35}}, {"branches": 4, "range_cm-1": [841, 850], "kinetic_energy_percent": {"O": 74, "Si": 25}}, {"branches": 20, "range_cm-1": [859, 1024], "kinetic_energy_percent": {"O": 62, "Si": 38}}, {"branches": 4, "range_cm-1": [1058, 1123], "kinetic_energy_percent": {"O": 75, "Si": 25}}], "zero_point_energy_meV_per_atom": 79.5, "vibrational_free_energy_meV_per_atom": {"50 K": 79, "100 K": 78, "200 K": 68, "298 K": 51, "600 K": -33, "1000 K": -197}, "vibrational_entropy_J_per_K_mol_atoms": {"50 K": 1.6, "100 K": 5.4, "200 K": 13.0, "298 K": 19.3, "600 K": 33.3, "1000 K": 45.1}, "isochoric_heat_capacity_J_per_K_mol_atoms": {"50 K": 3.3, "100 K": 8.1, "200 K": 14.0, "298 K": 17.5, "600 K": 22.2, "1000 K": 23.8}, "isochoric_specific_heat_at_298_K_J_per_g_K": 0.431, "mean_on_site_force_constant_N_per_m": {"La": 186, "Si": 757, "O": 284}, "rms_displacement_along_one_axis_at_298_K_Å": {"La": 0.077, "Si": 0.073, "O": 0.102}, "rms_displacement_along_one_axis_at_0_K_Å": {"La": 0.034, "Si": 0.042, "O": 0.061}, "rms_displacement_by_axis_at_298_K_Å": {"La": {"a": 0.079, "b": 0.08, "c": 0.075}, "Si": {"a": 0.075, "b": 0.075, "c": 0.071}, "O": {"a": 0.105, "b": 0.102, "c": 0.096}}}, "ground_state": {"method": "r²SCAN", "program": "dft", "energy_above_hull_meV_per_atom": 5, "magnetic_order": "none"}, "notes_on_the_results": {"notes": ["The zone's boundary is listed only where a wave doubles the cell. The softest mode there has 67% of its kinetic energy on La, 22% on O and 11% on Si. La moves furthest.", "The remaining notes are on the crystal's structure and ground state.", "The crystal lies 5 meV per atom above another structure of this formula, in space group P4_1."]}, "run_times": {"this_property": ["r²SCAN single point, 299 runs: from 18 s (44 atoms, 32 k-points) to 79 s (88 atoms, 16 k-points) on 16 vCPUs (AMD EPYC), summing to 3.9 h.", "r²SCAN DFPT permittivity and Born charges with their ground state (44 atoms, 20 k-points, further k-points of its own for the field's response): 27 s on 16 vCPUs (AMD EPYC).", "phonopy, phonon spectrum and thermal properties from given force constants (44 atoms): 32 s on 4 vCPUs (Intel Xeon).", "phonopy, phonon density of states from given force constants (44 atoms): 4 s on 4 vCPUs (AMD EPYC).", "phonopy, phonon dispersion from given force constants (44 atoms): 2 s on 4 vCPUs (AMD EPYC).", "Together these used 63 vCPU-hours."]}}